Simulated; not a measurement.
{"formula": "Ni3(AsO4)2", "space_group": "P-1", "property": "altermagnetism and spin splitting", "method": {"name": "r²SCAN+U (U = 2.4 eV on Ni)", "program": "dft", "known_error": "Its classing of a given order agreed with a second analysis for all 137 antiferromagnets in our tests, so it is as sure as the calculated order and structure."}, "notes": ["These values belong to the calculated collinear order, which may well not be the real one, and another order would have others.", "The remaining notes are on the crystal's structure and ground state.", "In our tests on oxides of divalent Mn or Ni, the gap in r²SCAN with a U was mostly too narrow, by up to 1.8 eV.", "r²SCAN+U can choose the wrong magnetic order, or give one to a crystal that really has none."], "structure": {"cell": {"a": 5.037, "b": 5.186, "c": 6.509, "alpha": 60.9, "beta": 78.53, "gamma": 70.4}, "sites": [["Ni", "1a", 0, 0, 0], ["Ni", "2i", 0.2532, 0.1656, 0.3653], ["As", "2i", 0.3664, 0.375, 0.7745], ["O", "2i", 0.1731, 0.7247, 0.5902], ["O", "2i", 0.2011, 0.2281, 0.0426], ["O", "2i", 0.3185, 0.5993, 0.196], ["O", "2i", 0.3403, 0.1168, 0.6861]], "relaxed_in": "r²SCAN+U (U = 2.4 eV on Ni)", "starting_structure": "a calculated one from the Open Quantum Materials Database"}, "values": {"is_altermagnet": false, "largest_spin_moment_within_a_sphere_μB": 1.71}, "ground_state": {"method": "r²SCAN+U", "program": "dft", "energy_above_hull_meV_per_atom": 59, "magnetic_order": "antiferromagnetic"}, "notes_on_the_results": {"notes": ["In the calculated order, spins are opposed in all of the Ni2–Ni2 pairs at 2.85 Å and in all at 3.28 Å. An element's sites are numbered as they come in the structure. The real crystal's pattern can be another.", "It isn't an altermagnet, since a translation takes one spin's atoms to the other's, which makes the two spins' bands the same at every k-point. None of the orders that were searched is one.", "The remaining notes are on the crystal's structure and ground state.", "The crystal lies 59 meV per atom above another structure of this formula, a measured one (COD 9007685) in space group Cmce."]}}